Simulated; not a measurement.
{"formula": "TaV2W2Si10", "space_group": "I4/mmm", "property": "relaxed structure and formation energy", "method": {"name": "r²SCAN", "program": "dft", "known_error": "On alloys and other crystals with few anions or none in our tests, it missed measured formation enthalpies by 0.05 eV per atom and volumes by 1.5% on average. Its competing phases and elements may have used any of our builds. Put on one zero, their energies agreed within 0.13 meV per atom in nine of ten, but about one magnetic run in fifty ended in another state."}, "notes": ["A learned potential took the relaxation's first steps, and DFT finished it. No distortion of lower symmetry was looked for, except any that an order of spins or orbitals brings, so the crystal may be unstable against one.", "The values with spin–orbit coupling rest on a further run, with no atom moved. All the others leave it out.", "The hull is built from a list of measured and predicted phases of these elements, in the same method. Most of those were relaxed by a learned potential and then loosely by DFT, which in a few left the potential's cell as it was.", "In our tests the cohesive energies of 22 transition metals missed by 0.4 eV per atom on average, and a compound carries its elements' errors in proportion.", "The states at the Fermi level are averaged over about 0.1 eV.", "A label such as Si1 counts that element's sites, in the structure's order.", "Our list of phases has no other structure of this formula, so none was compared."], "values": {"formation_energy_eV_per_atom": -0.357, "energy_above_hull_meV_per_atom": 46, "cohesive_energy_eV_per_atom": 5.68, "band_gap_eV": 0.0, "states_at_fermi_level_per_eV_per_atom": 0.25, "unenhanced_sommerfeld_coefficient_mJ_per_K2_per_mol_of_atoms": 0.59, "density_g_per_cm3": 7.76, "volume_Å3_per_atom": 13.29, "magnetic_order": "none", "formation_energy_with_spin_orbit_eV_per_atom": -0.347, "band_gap_with_spin_orbit_eV": 0.0, "states_at_fermi_level_with_spin_orbit_per_eV_per_atom": 0.25, "dimensions_of_bonding": 3, "is_polar": false, "nearest_neighbours_Å": {"Si–Si": 2.48, "V–Si": 2.54, "W–Si": 2.6, "Ta–Si": 2.67}, "neighbours": {"Ta": "10 Si (8 at 2.67 and 2 at 2.73 Å) and 4 Ta at 3.19 Å", "V": "10 Si at 2.54 to 2.58 Å and 4 V at 3.19 Å", "W": "10 Si (4 at 2.60, 5 at 2.62 and 1 at 2.65 Å) and 4 W at 3.19 Å", "Si1": "5 Si (1 at 2.48 and 4 at 2.60 Å), 4 V at 2.58 Å and 1 Ta at 2.73 Å", "Si2": "5 Si (1 at 2.48 and 4 at 2.61 Å), 4 V at 2.57 Å and 1 W at 2.65 Å", "Si3": "5 W (4 at 2.60 and 1 at 2.62 Å) and 5 Si (4 at 2.62 and 1 at 2.63 Å)", "Si4": "1 V at 2.54 Å, 5 Si (4 at 2.61 and 1 at 2.63 Å) and 4 W at 2.62 Å", "Si5": "1 V at 2.55 Å, 5 Si (4 at 2.60 and 1 at 2.87 Å) and 4 Ta at 2.67 Å"}, "lowest_mixture_of_other_formulas": [{"formula": "VSi2", "space_group": "P6_222", "share_of_atoms": 0.4, "formation_energy_eV_per_atom": -0.464, "structure_is_from": "the Materials Project"}, {"formula": "WSi2", "space_group": "I4/mmm", "share_of_atoms": 0.4, "formation_energy_eV_per_atom": -0.312, "structure_is_from": "the Materials Project"}, {"formula": "TaSi2", "space_group": "P6_422", "share_of_atoms": 0.2, "formation_energy_eV_per_atom": -0.46, "structure_is_from": "the Materials Project"}], "energy_above_that_mixture_meV_per_atom": 46}, "structure": {"cell": {"a": 3.186, "c": 39.288}, "sites": [["Ta", "2a", 0, 0, 0], ["V", "4e", 0, 0, 0.3986], ["W", "4e", 0, 0, 0.2002], ["Si", "4e", 0, 0, 0.0695], ["Si", "4e", 0, 0, 0.1327], ["Si", "4e", 0, 0, 0.2669], ["Si", "4e", 0, 0, 0.3339], ["Si", "4e", 0, 0, 0.4635]], "relaxed_in": "r²SCAN", "before_relaxation": {"source": "a calculated one, made by putting other elements into a structure from the Materials Project or the Crystallography Open Database and relaxing it with the learned potential PET-OMat", "space_group": "I4/mmm", "cell": {"a": 3.205, "c": 39.631}, "sites": [["Ta", "2a", 0, 0, 0], ["V", "4e", 0, 0, 0.3983], ["W", "4e", 0, 0, 0.2003], ["Si", "4e", 0, 0, 0.0694], ["Si", "4e", 0, 0, 0.1327], ["Si", "4e", 0, 0, 0.267], ["Si", "4e", 0, 0, 0.3338], ["Si", "4e", 0, 0, 0.4634]]}}, "notes_on_the_results": {"notes": ["The formation energy is relative to bcc Ta, bcc V, bcc W and diamond Si.", "No lower state came from starting with parallel or opposed spins."]}, "run_times": {"relaxation_and_ground_state": ["r²SCAN single point, 9 runs (15 atoms): from 10 s (256 k-points, light settings) to 26 s (169 k-points, spin-polarised, light settings) on 4 vCPUs, summing to 2.4 min.", "r²SCAN single point, 4 runs (30 atoms, spin-polarised, light settings): from 18 s (128 k-points) to 32 s (196 k-points) on 16 vCPUs (AMD EPYC), summing to 95 s.", "r²SCAN relaxation (15 atoms, 225 k-points, 5 steps): 9 s on 16 vCPUs (AMD EPYC).", "r²SCAN single point with band energies (15 atoms, 225 k-points, bands at 126 k-points): 13 s on 16 vCPUs (AMD EPYC).", "r²SCAN single point with density of states (15 atoms, 81 k-points, 648-point k-mesh for the density of states): 26 s on 4 vCPUs (Intel Xeon).", "r²SCAN+SOC single point with density of states (15 atoms, 81 k-points, 648-point k-mesh for the density of states): 22 s on 16 vCPUs (AMD EPYC).", "Together these used 48 vCPU-minutes."]}}